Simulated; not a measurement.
{"formula": "BaSnO3", "space_group": "Pm-3m", "property": "spin–orbit splittings at the band edges", "method": {"name": "r²SCAN with spin–orbit coupling", "program": "dft", "known_error": "In our tests on 11 semiconductors with no atom heavier than tellurium, r²SCAN's split-off energies were typically 5% under the measured ones (in Carrier and Wei, arXiv:cond-mat/0403409), while its gaps are usually too narrow, and its spin splittings have had only one test against measurement (Sakano et al., arXiv:1205.3005)."}, "notes": ["The bands, and so the gap, were made self-consistent with spin–orbit coupling, with no atom moved.", "The crystal has an inversion, which with time reversal keeps every level twofold, so no band's spins are split.", "The remaining notes are on the crystal's structure and ground state.", "The gap of an oxide of Zn, Cd, In or tetravalent Sn in r²SCAN is often half the real one."], "values": {"r²SCAN_gap_without_the_coupling_eV": 1.56, "r²SCAN_gap_with_the_coupling_eV": 1.57, "valence_top_at": "R", "conduction_bottom_at": "Γ", "valence_split_off_energy_eV": 0.018, "valence_spin_splitting_meV": 0, "valence_spin_splitting_coefficient_α_eV_Å": 0, "conduction_spin_splitting_meV": 0, "conduction_spin_splitting_coefficient_α_eV_Å": 0}, "measured": ["The measured band gap is 3.17 eV, an indirect gap, at 5 K, by optical absorption, on a single crystal, taken here to be of the form with space group Pm-3m (Galazka et al., Journal of Physics: Condensed Matter, 2017).", "A measured gap includes the effects of vibrations and of spin–orbit coupling, which usually narrow it, and an optical one is lower again by the exciton's binding. Where the gap is indirect, a value that isn't said to be direct or indirect may be the lowest direct gap.", "Measured: band gap 3.1 eV (perovskite).", "Measured: band gap 3.17 eV (cubic perovskite, single crystal, 5 K, optical absorption)."], "structure": {"cell": {"a": 4.131}, "sites": [["Ba", "1a", 0, 0, 0], ["Sn", "1b", 0.5, 0.5, 0.5], ["O", "3c", 0, 0.5, 0.5]], "relaxed_in": "r²SCAN", "starting_structure": "a calculated one from the Open Quantum Materials Database"}, "ground_state": {"method": "r²SCAN", "program": "dft", "energy_above_hull_meV_per_atom": 0, "magnetic_order": "none"}, "notes_on_the_results": {"notes": ["Without the coupling, the valence edge at R is a threefold level. With it, the edge there is fourfold, counting spins, and a twofold level lies 18 meV lower, which is the split-off energy.", "Without the coupling, the conduction edge isn't a threefold level that lies clear of the other bands, so it gets no split-off energy.", "The remaining notes are on the crystal's structure and ground state.", "The crystal's relaxation began in space group I4/mcm with 10 atoms in the primitive cell, and ended within 0.03 Å of the higher symmetry of space group Pm-3m."]}, "run_times": {"this_property": ["r²SCAN+SOC single point with band energies (5 atoms, 128 k-points, with a search for the band edges over many further k-points): 7 s on 4 vCPUs (AMD EPYC)."]}}